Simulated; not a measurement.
{"formula": "Ge4Se9", "space_group": "Pca2_1", "property": "relaxed structure and formation energy", "method": {"name": "r²SCAN+rVV10", "program": "dft", "known_error": "On layered crystals in our tests, it missed measured formation enthalpies by 0.08 eV per atom and volumes by 1.9% on average. Its competing phases and elements may have used any of our builds. Put on one zero, their energies agreed within 0.13 meV per atom in nine of ten, but about one magnetic run in fifty ended in another state."}, "notes": ["A learned potential took the relaxation's first steps, and DFT finished it. No distortion of lower symmetry was looked for, except any that an order of spins or orbitals brings, so the crystal may be unstable against one.", "The hull is built from a list of measured and predicted phases of these elements, in the same method. Most of those were relaxed by a learned potential and then loosely by DFT, which in a few left the potential's cell as it was.", "A label such as Ge1 counts that element's sites, in the structure's order.", "The formation energy is relative to diamond Ge and trigonal Se.", "Our list of phases has no other structure of this formula, so none was compared.", "The gap in r²SCAN+rVV10 is typically 20 to 30% too narrow, by our tests."], "structure": {"cell": {"a": 17.842, "b": 7.03, "c": 12.094}, "sites": [["Ge", "4a", 0.0418, 0.1752, 0], ["Ge", "4a", 0.145, 0.6793, 0.498], ["Ge", "4a", 0.1691, 0.8101, 0.9217], ["Ge", "4a", 0.2261, 0.308, 0.934], ["Se", "4a", 0.0082, 0.329, 0.8312], ["Se", "4a", 0.0436, 0.8386, 0.9793], ["Se", "4a", 0.0525, 0.7569, 0.6317], ["Se", "4a", 0.1093, 0.8286, 0.3295], ["Se", "4a", 0.149, 0.2954, 0.0922], ["Se", "4a", 0.1466, 0.341, 0.4809], ["Se", "4a", 0.1774, 0.5366, 0.8083], ["Se", "4a", 0.2157, 0.0538, 0.8058], ["Se", "4a", 0.2432, 0.7878, 0.0811]], "relaxed_in": "r²SCAN+rVV10", "before_relaxation": {"source": "a measured one from the Crystallography Open Database", "space_group": "Pca2_1", "cell": {"a": 17.805, "b": 7.002, "c": 12.071}, "sites": [["Ge", "4a", 0.0409, 0.1757, 0], ["Ge", "4a", 0.1452, 0.6788, 0.498], ["Ge", "4a", 0.1692, 0.8145, 0.9225], ["Ge", "4a", 0.2251, 0.3119, 0.9339], ["Se", "4a", 0.0078, 0.3297, 0.8321], ["Se", "4a", 0.044, 0.8397, 0.9802], ["Se", "4a", 0.0531, 0.7553, 0.6313], ["Se", "4a", 0.1099, 0.8268, 0.33], ["Se", "4a", 0.1478, 0.2985, 0.091], ["Se", "4a", 0.1482, 0.3414, 0.4837], ["Se", "4a", 0.1797, 0.5436, 0.8083], ["Se", "4a", 0.2129, 0.0598, 0.8056], ["Se", "4a", 0.2441, 0.7949, 0.0804]]}}, "values": {"formation_energy_eV_per_atom": -0.271, "energy_above_hull_meV_per_atom": 6, "cohesive_energy_eV_per_atom": 3.39, "band_gap_eV": 1.68, "gap_is_direct": true, "least_direct_gap_eV": 1.68, "density_g_per_cm3": 4.38, "volume_Å3_per_atom": 29.17, "magnetic_order": "none", "dimensions_of_bonding": 2, "is_polar": true, "nearest_neighbours_Å": {"Ge–Se": 2.34, "Se–Se": 2.37}, "neighbours": {"Ge1, Ge2, Ge3 and Ge4": "4 Se at 2.34 to 2.39 Å [GeSe₄ tetrahedron, angles 94 to 117°]", "Se1 and Se4": "1 Se at 2.37 Å and 1 Ge at 2.38 to 2.39 Å (Se–Se–Ge 91°)", "Se2, Se3, Se5, Se6, Se7, Se8 and Se9": "2 Ge at 2.34 to 2.39 Å (95 to 102° apart)"}, "shortest_distances_of_other_pairs_Å": {"Ge–Ge": 3.49}, "lowest_mixture_of_other_formulas": [{"formula": "GeSe2", "space_group": "I-42d", "share_of_atoms": 0.923, "formation_energy_eV_per_atom": -0.301, "structure_is_from": "the Materials Project"}, {"formula": "Se", "share_of_atoms": 0.077}], "energy_above_that_mixture_meV_per_atom": 6}, "measured": ["Measured at 291 K: a = 17.805 Å, b = 7.002 Å and c = 12.071 Å (Kwak and Yun, Acta Crystallographica C, 2005; COD 2014978). The relaxed volume is 0.8% larger. In the measured cell, the relaxed fractional coordinates put every atom within 0.07 Å of its measured place.", "Measured: volume 28.94 Å³/atom (291 K, diffraction)."], "notes_on_the_results": {"notes": ["Through their 4 Se, Ge1 and Ge2 each share corners with 3 Ge (Ge–Se–Ge 95 to 98°). Through their 4 Se, Ge3 and Ge4 each share corners with 4 Ge (Ge–Se–Ge 96 to 102°).", "The strongest bonds, judged by their lengths, form layers, and the shortest contact between those is Se–Se at 3.38 Å.", "The relaxed crystal is itself among the listed phases, one from the Materials Project, and the Materials Project or the COD lists a sample in its space group.", "No moments survive from a start with parallel spins.", "The band gap is direct, at Γ."]}, "run_times": {"relaxation_and_ground_state": ["The learned potential PET-MAD, first guess at the structure, which DFT may not use (52 atoms): 16 s on 4 vCPUs (AMD EPYC).", "r²SCAN+rVV10 single point (52 atoms, 6 k-points, spin-polarised): 5 s on one H100 GPU.", "r²SCAN+rVV10 relaxation (52 atoms, 6 k-points, 9 steps): 4.8 min on 4 vCPUs (Intel Xeon 6975P-C).", "r²SCAN+rVV10 relaxation (52 atoms, 36 k-points, 2 steps): 5 s on one H100 GPU.", "r²SCAN+rVV10 single point with band energies, 2 runs (52 atoms, 8 k-points): 32 s (bands at 4 k-points) and 1.8 min (bands at 27 k-points) on 16 vCPUs (AMD EPYC).", "Together these used 57 vCPU-minutes and 10 s of an H100."]}}